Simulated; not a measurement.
{"fragment": "CH3O", "formula": "CH3O", "face": "tetragonal MoSi₂(110)", "about": "Part of a network of reactions for the thermal atomic layer deposition of MoSi2 on itself. The slab was cut from the crystal at rev-vdW-DF2's lattice (a = 3.215, c = 7.867 Å), and is 6.8 Å thick, with its lowest 50% of atoms held and Mo and Si outermost. In rev-vdW-DF2 its surface energy is 8% above that of the lowest face that was tried, (112), at chemical potentials midway between those of the film's equilibria with its two neighbouring solids. In rev-vdW-DF2's tests of this slab with Cl, CO and an adatom, a finer k-mesh than the energies' moved an energy of adsorption by up to 0.005 eV (0.2%), a wider cell (where the site was the same) by 0.007 eV (0.3%), and more held layers by 0.04 eV (2.1%), where the percentages are of those energies' mean size. The film is taken to be this form of the crystal, though it may grow in another, or be amorphous.", "method": "Plane-wave PAW DFT. rev-vdW-DF2 made the structures and vibrations, from starts that learned potentials proposed, and r²SCAN+rVV10, optB88-vdW and RPBE are single points on those structures. optB88-vdW is close kin to rev-vdW-DF2, so their agreement shows little, and RPBE has no dispersion, so it binds large fragments too weakly. A star marks what is adsorbed. Each fragment is alone in its cell on a clean face, where a film that grows is crowded and rough. Energies are electronic, with no zero-point energy unless they say so. The slab is Mo28Si56, with its lowest 42 atoms held, in a cell of 1.25 nm² by 25 Å, with a dipole correction. Its k-mesh is 2×2 shifted for structures and 3×3 for energies, which are extrapolated from a Gaussian smearing of 0.2 eV. Each energy had a search for lower electronic states. rev-vdW-DF2's also tested for a magnet, and the other methods have spin only where it found one. Free molecules and solids were relaxed in rev-vdW-DF2 too, in cells and meshes of their own, and each method has one cutoff for them and the slab. Atoms count as bonded within 1.22 times the sum of their covalent radii plus 0.1 Å, and hollows of different stacking aren't told apart. Wavenumbers are with the slab held still, so by the reduced mass the stretch of a bond to one of its atoms is too low, by up to about half where that atom is much the lighter.", "search": "The learned potential PET-MAD relaxed 40 starts, which were made by docking it at random sites. It then tried 16 changes to the lowest. Another learned potential relaxed 96 more starts. DFT relaxed 5 of the proposed structures.", "known_errors": ["Against 9 binding energies of H, O and small molecules on Ru, Rh and Ir, derived from measurements, the mean absolute error was 0.33 eV (29% of the mean size) in rev-vdW-DF2, 0.49 (43%) in r²SCAN+rVV10, 0.33 (29%) in optB88-vdW and 0.29 (25%) in RPBE. In rev-vdW-DF2, all of them were too strong. RPBE's error is mostly that of NH₃ and two alkanes, which it binds too weakly or not at all. In rev-vdW-DF2, 7 differences between them of over 0.2 eV (0.61 on average) were 25% off, and 100% had the right sign. So rev-vdW-DF2 missed our pass mark (0.2 eV and 25%, with differences under 50% off and 85% right in sign). Trends between faces are barely tested. No measured case had a halogen, a precursor or a large ligand, or was on Mo or a compound.", "A random 75 early fragments were searched again, about three times as hard and from another seed. In rev-vdW-DF2 that found a state over 0.1 eV lower (3% of a mean formation energy) in 6 of them, by at most 0.8 eV. The larger ones among them had had about 50 to 65 starts on PET-MAD, where later ones have 112."], "first_starts_that_became_something_else_on_PET-MAD": {"HCHO* + H*": 1}, "formation_energy_eV": {"reaction": "CH4(g) + H2O(g) → CH3O* + 1.5 H2(g)", "rev-vdW-DF2": 0.19, "r²SCAN+rVV10": 0.3, "optB88-vdW": 0.09, "RPBE": 0.85, "range": "0.76 eV, 213% of their mean size (0.21 eV without RPBE)", "signs": "agree"}, "in_rev-vdW-DF2": {"bonded": "O to 1 Mo", "bonds_to_the_slab_Å": {"O5–Mo(s)": [1.92]}, "own_bonds_Å": {"C1–H2": 1.1, "C1–H3": 1.11, "C1–H4": 1.11, "C1–O5": 1.4}, "bader_charge_e": -0.49, "bader_charges_e": {"C1": 0.53, "H2": 0.02, "H3": 0.01, "H4": 0.01, "O5": -1.05}, "work_function_eV": {"clean": 4.45, "with_it": 4.28}, "d_band_centre_of_the_bonded_atoms_when_clean_eV": -0.11, "largest_move_of_a_slab_atom_Å": 0.22, "wavenumbers_cm-1": "26 80 96 189 203 440 1064 1107 1131 1404 1418 1425 2852 2902 2968", "poses_and_their_eV_above_it_on_the_structures_mesh": [["O to 1 Mo and 1 Si", -0.01], ["O to 1 Mo", 0.0], ["O to 1 Mo and 1 Si", 0.05]], "structure_Å": "C1 0.00 0.00 3.06; H2 0.49 -0.14 4.04; H3 -0.86 -0.69 2.99; H4 -0.39 1.04 3.00; O5 0.91 -0.24 2.03; Mo(s) 1.00 -0.26 0.11"}, "run_times": ["a search for a fragment's poses with the learned potential PET-MAD (89 atoms): 209 s on 16 vCPUs (Intel Xeon).", "relaxations with a learned potential, and not DFT (89 atoms): 18 s on one shared H100.", "rev-vdW-DF2 relaxation of a slab, 6 runs (84 to 89 atoms): 23 to 233 s each on 16 vCPUs (AMD EPYC, Intel Xeon).", "rev-vdW-DF2 single point on a slab, with a search for lower electronic states, 4 runs (84 to 89 atoms): 23 to 317 s each on 16 vCPUs (AMD EPYC).", "r²SCAN+rVV10 single point on a slab, with a search for lower electronic states, 2 runs (84 to 89 atoms): 89 to 119 s each on 16 vCPUs (AMD EPYC).", "optB88-vdW single point on a slab, with a search for lower electronic states, 2 runs (84 to 89 atoms): 34 to 70 s each on 16 vCPUs (AMD EPYC, Intel Xeon).", "RPBE single point on a slab, with a search for lower electronic states, 2 runs (84 to 89 atoms): 37 to 55 s each on 16 vCPUs (AMD EPYC, Intel Xeon).", "rev-vdW-DF2 force constants of an adsorbate by finite differences in the DFT code (89 atoms): 521 s on 16 vCPUs (AMD EPYC)."]}